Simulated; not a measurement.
{"formula": "Ti9ZnIn2", "space_group": "P4/mmm", "property": "a calculation that gave no result", "of": {"calculation": "magnetocrystalline anisotropy", "settings": {"functional": "r2SCAN", "self-consistent": false}}, "method": {"name": "magnetocrystalline anisotropy, for the crystal as relaxed in r²SCAN", "program": "dft"}, "notes": ["The remaining notes are on the crystal's structure and ground state.", "r²SCAN can give a metal moments that are too large, or that the real one lacks, and can choose the wrong order."], "structure": {"cell": {"a": 4.17, "c": 12.421}, "sites": [["Ti", "1a", 0, 0, 0], ["Ti", "2e", 0, 0.5, 0.5], ["Ti", "2g", 0, 0, 0.3269], ["Ti", "4i", 0, 0.5, 0.1563], ["Zn", "1c", 0.5, 0.5, 0], ["In", "2h", 0.5, 0.5, 0.3287]], "relaxed_in": "r²SCAN", "starting_structure": "a calculated one from the Alexandria database"}, "ground_state": {"method": "r²SCAN", "program": "dft", "energy_above_hull_meV_per_atom": 18, "magnetic_order": "ferromagnetic"}, "notes_on_the_results": {"notes": ["The anisotropy is not settled, since in r²SCAN the spins don't keep the calculated order."]}, "run_times": {"this_calculation": ["r²SCAN single point with force-theorem magnetic anisotropy (12 atoms, 243 k-points, spin-polarised): 3.7 min on 16 vCPUs (AMD EPYC)."]}}